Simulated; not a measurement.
{"formula": "K3(BF4)F2", "space_group": "Cmc2_1", "property": "Bader charges", "method": {"name": "r²SCAN, with Bader's analysis of the density", "program": "our DFT code", "known_error": "In our tests on over 100 crystals, our DFT code's and VASP's mean charges of an element differed by 0.01 e in the median, and by about 0.3 e at most, in perchlorates, where our DFT code's match a calculation with all the electrons."}, "notes": ["A Bader charge is not an oxidation state: in a salt it's usually smaller, and in an alloy it also counts how the atoms share the space.", "Our own script averages the atoms' charges, and gives any maximum of the density on a bond between two like atoms of a non-metal or metalloid to those atoms.", "The remaining notes are on the crystal's structure and ground state.", "The gap of a halide in r²SCAN is typically 25 to 35% too narrow, by our tests."], "values": {"mean_charges_e": {"K": 0.89, "B": 2.52, "F": -0.87}, "mean_basin_volumes_Å3": {"K": 20.1, "B": 1.0, "F": 16.7}}, "structure": {"cell": {"a": 11.778, "b": 8.238, "c": 6.848}, "sites": [["K", "4a", 0, 0.0435, 0], ["K", "8b", 0.2261, 0.3487, 0.1087], ["B", "4a", 0, 0.3627, 0.6855], ["F", "4a", 0, 0.2807, 0.509], ["F", "4a", 0, 0.4703, 0.1559], ["F", "8b", 0.0971, 0.316, 0.7931], ["F", "8b", 0.1617, 0.0718, 0.2708]], "relaxed_in": "r²SCAN", "starting_structure": "a calculated one from the Alexandria database"}, "ground_state": {"method": "r²SCAN", "program": "our DFT code", "energy_above_hull_meV_per_atom": 62, "magnetic_order": "none"}, "notes_on_the_results": {"notes": ["The basins leave out 3% of the cell, where the density is under 0.001 electrons per bohr³."]}, "run_times": {"this_property": ["Our DFT code, r²SCAN single point with Bader charges (20 atoms, 128 k-points): 24 s on 4 vCPUs (AMD EPYC)."]}}